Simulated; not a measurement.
{"formula": "NaAg2Cl4", "space_group": "Imma", "property": "electric field gradients and quadrupole couplings", "method": {"name": "r²SCAN+rVV10", "program": "dft", "known_error": "In our tests on 74 crystals, 83 quadrupole couplings of various elements lay typically 10% from the measured ones, and within 25% four times in five, though small ones can be far off."}, "notes": ["The gradients are for atoms at rest. Vzz is the tensor's principal value of largest size. A coupling is the size of eQVzz/h, for the isotope's tabulated quadrupole moment Q (Stone, IAEA, INDC(NDS)-0833, 2021). A site's number counts its element's sites in the structure's order."], "caution": "Some of these results are doubtful; see the notes after them.", "values": {"sites": {"Na": {"Vzz_1e21_V_per_m2": -0.44, "asymmetry": 1.0, "isotope": "23Na", "quadrupole_coupling_size_MHz": 1.12, "highest_NQR_line_MHz": 0.643}, "Ag1": {"Vzz_1e21_V_per_m2": 2.98, "asymmetry": 0.44}, "Ag2": {"Vzz_1e21_V_per_m2": 4.23, "asymmetry": 0.32}, "Cl1": {"Vzz_1e21_V_per_m2": 15.4, "asymmetry": 0.48, "Vzz_axis": "towards a neighbouring Ag", "isotope": "35Cl", "quadrupole_coupling_size_MHz": 30.3, "highest_NQR_line_MHz": 15.7}, "Cl2": {"Vzz_1e21_V_per_m2": 8.94, "asymmetry": 0.93, "Vzz_axis": "at 46° to its shortest bond (to Ag)", "isotope": "35Cl", "quadrupole_coupling_size_MHz": 17.7, "highest_NQR_line_MHz": 10.0}}}, "structure": {"cell": {"a": 7.884, "b": 8.525, "c": 9.034}, "sites": [["Na", "4a", 0, 0, 0], ["Ag", "4c", 0.25, 0.25, 0.25], ["Ag", "4e", 0, 0.25, 0.695], ["Cl", "8h", 0, 0.041, 0.2924], ["Cl", "8i", 0.2178, 0.25, -0.0413]], "relaxed_in": "r²SCAN+rVV10", "starting_structure": "a calculated one from the Alexandria database"}, "ground_state": {"method": "r²SCAN+rVV10", "program": "dft", "energy_above_hull_meV_per_atom": 25, "magnetic_order": "none"}, "notes_on_the_results": {"notes": ["By Löwdin's projections, Cl1's p orbital along the axis of Vzz holds 1.70 electrons, and the two across it 1.92 each on average; Cl2's p orbital along the axis of Vzz holds 1.79 electrons, and the two across it 1.91 each on average. These counts move charge from anions to cations, so they compare only between sites with like neighbours, and to about 0.03 electron. In our tests such counts followed large changes of a gradient, but not always those of about 10%.", "At Na, Ag1 and Ag2, a coarser mesh of k-points may change the gradient by up to a quarter, or by 0.04 × 10²¹ V/m² where it is small.", "Where the asymmetry is near 1, Vzz's sign and axis say little.", "The remaining notes are on the crystal's structure and ground state.", "The crystal's relaxation moved far from the starting structure.", "By the formula's charges, there are holes on its Ag or its anions, which r²SCAN+rVV10 may spread too far. So the real crystal may have moments or a gap, as most other salts with such holes do in our calculations."]}, "run_times": {"this_property": ["r²SCAN+rVV10 single point with electric field gradients, 2 runs (14 atoms): 14 s (288 k-points) and 30 s (9×9×9 k-mesh) on 16 vCPUs (Intel Xeon).", "r²SCAN+rVV10 single point (14 atoms, 288 k-points): 18 s on 16 vCPUs (Intel Xeon).", "Together these used 17 vCPU-minutes."]}}